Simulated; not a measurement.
{"formula": "LiCe2ScS5", "space_group": "Cmc2_1", "property": "magnetic ground state among collinear orders", "method": {"name": "r²SCAN", "program": "dft", "known_error": "On compounds of Ce, Yb and the actinides in our tests, it told rightly whether a magnet has a net moment or is an antiferromagnet in 29 of 41, and gave moments to 30 of 43 that have no magnetic order. Its competing phases and elements may have used any of our builds. Put on one zero, their energies agreed within 0.13 meV per atom in nine of ten, but about one magnetic run in fifty ended in another state."}, "notes": ["The moments are spins alone, and a site's is that within a sphere whose radius is about 0.4 of its atom's shortest bond.", "A label such as Ce1 counts that element's sites, in the structure's order.", "r²SCAN leaves the 4f electron of trivalent Ce at the Fermi level, which can make an insulator a metal. A partly filled 4f shell has several states in r²SCAN, and a calculation can end in one that is up to 0.1 eV per atom above the lowest.", "Beside the open 4f shell of trivalent Ce, Eu or Yb, the gap in r²SCAN usually opens at the 4f levels, and was 4 to 8 times too narrow in our tests on five oxides.", "The moment on Ce is the spin alone, without the orbital moment, which opposes the spin and is usually larger."], "caution": "Some of these results are doubtful; see the notes after them.", "values": {"magnetic_order": "ferromagnetic", "kind_of_order_is_decided_in_this_method": false, "net_moment_μB_per_formula_unit": 2.0, "magnetisation_T": 0.12, "site_moments_μB": {"Ce1": 0.97, "Ce2": 0.99}, "list_of_orders_from_another_structure_or_filling": [{"order": "spins opposed in all of the Ce1–Ce1 pairs at 3.91 Å, all of the Ce1–Ce2 pairs at 4.10 Å, none at 5.67 Å and all at 5.97 Å", "energy_meV_per_magnetic_atom": -56}, {"order": "spins opposed in all of the Ce1–Ce1 pairs at 3.91 Å, all of the Ce1–Ce2 pairs at 4.10 Å, none at 5.67 Å and none at 5.97 Å", "energy_meV_per_magnetic_atom": -56}, {"order": "spins opposed in all of the Ce1–Ce1 pairs at 3.91 Å, none of the Ce1–Ce2 pairs at 4.10 Å, all at 5.67 Å and all at 5.97 Å", "energy_meV_per_magnetic_atom": -53}, {"order": "parallel spins", "energy_meV_per_magnetic_atom": 0}]}, "structure": {"cell": {"a": 3.944, "b": 16.322, "c": 11.741}, "sites": [["Li", "4a", 0, 0.0423, 0], ["Ce", "4a", 0, 0.3704, 0.1637], ["Ce", "4a", 0, 0.3937, 0.7815], ["Sc", "4a", 0, 0.3004, 0.4564], ["S", "4a", 0, 0.0033, 0.6868], ["S", "4a", 0, 0.1414, 0.4658], ["S", "4a", 0, 0.1904, 0.104], ["S", "4a", 0, 0.2162, 0.8065], ["S", "4a", 0, 0.4463, 0.4019]], "relaxed_in": "r²SCAN", "starting_structure": "a calculated one from the Alexandria database"}, "ground_state": {"method": "r²SCAN", "program": "dft", "energy_above_hull_meV_per_atom": 51}, "notes_on_the_results": {"notes": ["By their coarse meshes of k-points, the list's energies can be several meV off.", "The magnetic order is undecided, since the lowest states are too close to rank with confidence. One of them has a net moment of 1.0 μB per formula unit, and the values are for another. The pairs that S bridges at over 140° are Ce–S–Ce at 5.68 Å (162°) and 5.99 Å (165°).", "This is the lowest state found from 15 collinear starts. The list's distances and energies, per Ce, are from rougher runs with fewer k-points, on the structure to which parallel spins first relaxed. With the two compared states relaxed and with the full k-points, the best other state (spins opposed in none of the Ce1–Ce1 pairs at 3.91 Å, half of Ce1–Ce2 at 4.10 Å, half at 5.67 Å and half at 5.97 Å) lies 0.4 meV per Ce higher. The list leaves out further states, from −52 up.", "Parallel spins gain 98 meV per Ce by a distortion that changes the crystal's symmetry, to which an opposed order led, and the comparison allows for that. Much of that gain may come from another filling of the f orbitals, and not from the atoms' moves.", "A distortion to a lower symmetry shifts atoms by up to 0.02 Å, which is averaged out in the structure that is given. Before that averaging, Ce1 has 8 S at 2.85 to 3.07 Å.", "The list is from before parallel spins gained 98 meV per Ce, so its differences hold much of that gain, and aren't couplings of the spins."]}}